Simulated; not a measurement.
{"material": "YPd₃ on InGaAs₂(001)", "family": "metallic compounds on III–V and II–VI semiconductors", "design": {"semiconductor": "InGaAs2", "face": "(001)", "contact": "YPd3"}, "name": "YPd₃ on InGaAs₂(001)", "semiconductor": "InGaAs2", "semiconductor_face": "(001)", "contact": "YPd3", "contact_structure": "relaxed from COD 1522384", "contact_space_group": "Pm-3m", "spin": "none, so any magnetic order is left out", "terminating_element": null, "segregated_element": null, "method": "Periodic cells of alternating semiconductor and contact, each with two interfaces and its own orientation of the contact, which takes the strain. The learned potential PET-MAD chose each cell's endings and arrangement. Our DFT code then relaxed all but the semiconductor's middle in r²SCAN (PAW, 480 eV). A barrier joins r²SCAN's Fermi level to the bulk's HSE06 band edges through the electrostatic potential in that middle, with spin–orbit coupling in the valence edge. It and the interface energy are means of the cell's two interfaces. The interface energy is against the bulk semiconductor and the strained contact, whose strain energy is the learned potential's, at the chemical potentials given, which are in the middle of any range that is left free, and against the pure element for any added atoms. That with no reservoir has each cell at the potentials that favour it least, of those that the two crystals allow with the difference between the two mixed elements held as given. A relaxation has settled once its forces are under 0.12 eV/Å and the next step promises under 0.03 eV, or once they are under 0.35 eV/Å and two steps have gained under 0.03 eV.", "check_against_measurements": {"summary": "This method failed its comparison with measurements on such contacts. Against 47 published barriers of cleanly laid contacts on III–V crystals, nearly all pure metals and two on an antimony-covered face, it was 0.30 eV off (root mean square), and 0.19 eV too low on average. The difference between two contacts on one crystal was 0.22 eV off, which is worse than the 0.17 eV of predicting none, though the difference between two semiconductors under one metal did beat that. These compounds, the ordered alloys and interface energies are unchecked. So these values are this method's, and aren't known to be a real contact's.", "properties": {}}, "notes": ["arsenic's chemical potential is against its layers as r²SCAN relaxed them, which lie much further apart than in grey arsenic", "every interface is clean and at 0 K; the search lets the outer 3 to 4 Å of each crystal mix, which for a reactive metal can take up most or all of the contact, as that may be only 11 Å thick", "the search is short and can miss the lowest arrangement, and the barriers have no image lowering or band bending", "the k-mesh is shifted to leave out the zone's centre, so states at a band's very edge aren't sampled; a negative barrier means that the Fermi level lies in the band, and its size is rough", "VASP supplied the band edges' small steps from the k-mesh to the true extrema, and the spin–orbit shift", "the two mixed elements' chemical potentials differ as the energies of formation of InAs and GaAs do, or as nearly as the contact allows", "InGaAs₂ is an ordered crystal, which stands for the alloy with equal parts"], "caution": "Some of these results are doubtful; see the notes after them.", "electron_barrier_eV": -0.14, "hole_barrier_eV": 0.66, "hse06_band_gap_eV": 0.52, "interface_energy_J_per_m2": 0.38, "interface_energy_with_no_reservoir_J_per_m2": 1.08, "values_are": "means over the cells", "cells_without_a_result": 0, "barrier_standard_error_eV": 0.09, "barrier_standard_error_is": "from these cells' scatter", "chemical_potentials_against_the_elements_eV": {"In": -0.36, "Ga": -0.49, "As": -0.36, "Y": -1.81, "Pd": -0.6}, "cells": [{"contact_face": "(100)", "contact_strains_percent": [1.5, 1.5], "area_angstrom2": 86.3, "formula": "As45Ga21In20Pd46Y18", "electron_barrier_eV": -0.23, "hole_barrier_eV": 0.75, "interface_energy_J_per_m2": 0.34, "k_mesh": [4, 4, 1], "largest_force_eV_per_angstrom": 0.077, "relaxation_settled": true, "thickest_mixed_layer_angstrom": 3.0, "contact_atoms": 64, "contact_atoms_over_3.6_angstrom_from_the_semiconductors": 30, "structure_from_the_learned_potential": {"lattice_angstrom": [[4.154, 8.308, 0.0], [-8.308, 4.154, 0.0], [2.648, 2.624, 37.833]], "species": ["Pd", "Pd", "Pd", "Pd", "Pd", "Y", "Y", "Y", "Y", "Y", "As", "As", "As", "As", "Pd", "As", "Pd", "Pd", "Pd", "Pd", "Pd", "Ga", "In", "In", "In", "In", "In", "Y", "As", "As", "As", "As", "As", "Ga", "Ga", "Ga", "Ga", "Ga", "As", "As", "As", "As", "As", "In", "In", "In", "In", "In", "As", "As", "As", "As", "As", "Ga", "Ga", "Ga", "Ga", "Ga", "As", "As", "As", "As", "As", "In", "In", "In", "In", "In", "As", "As", "As", "As", "As", "Ga", "Ga", "Ga", "Ga", "Ga", "As", "As", "As", "As", "As", "In", "In", "In", "In", "In", "As", "As", "As", "As", "As", "Ga", "Ga", "Ga", "Y", "Y", "Pd", "Ga", "Pd", "Pd", "Pd", "As", "Pd", "As", "As", "As", "As", "Ga", "Y", "Y", "Y", "Pd", "Y", "Y", "Pd", "Pd", "Pd", "Pd", "Pd", "Pd", "Pd", "Pd", "Pd", "Pd", "Pd", "Pd", "Pd", "Pd", "Y", "Y", "Y", "Y", "Y", "Pd", "Pd", "Pd", "Pd", "Pd", "Pd", "Pd", "Pd", "Pd", "Pd", "Pd", "Pd", "Pd", "Pd", "Pd"], "cartesian_positions_angstrom": [[-4.1, 10.781, -15.14], [-1.59, 7.452, -15.127], [-4.929, 4.936, -15.017], [-2.402, 1.587, -14.932], [0.926, 4.062, -15.028], [-1.99, 4.608, -14.965], [-4.488, 7.943, -14.9], [1.322, 6.984, -14.939], [0.496, 1.172, -14.835], [-1.142, 10.29, -14.838], [-0.343, 3.48, -12.866], [-4.125, 5.698, -12.818], [-3.288, 10.397, -12.825], [-0.805, 7.445, -12.784], [-3.484, 3.317, -12.877], [1.023, 9.208, -12.533], [-6.166, 7.175, -12.448], [2.993, 7.629, -12.563], [-6.114, 4.217, -12.216], [0.806, 5.62, -12.425], [-3.138, 7.927, -12.164], [0.033, 1.305, -11.651], [-5.288, 9.306, -11.048], [-1.998, 6.262, -10.264], [-2.204, 3.396, -10.478], [-2.011, 10.826, -10.178], [-5.975, 5.891, -10.061], [1.959, 8.241, -9.843], [-0.084, 2.028, -8.857], [0.18, 6.292, -8.768], [-4.03, 2.019, -8.716], [-4.22, 10.407, -8.746], [-4.001, 6.249, -8.498], [-4.084, 4.101, -7.246], [-4.206, 8.376, -7.26], [-0.006, 0.031, -7.281], [0.014, 4.205, -7.394], [-0.089, 8.242, -7.25], [-6.221, 4.143, -5.956], [2.036, 4.151, -5.946], [2.054, 8.316, -5.937], [-2.011, 4.137, -5.939], [-2.131, 8.33, -5.91], [-2.077, 10.385, -4.323], [-6.231, 6.231, -4.323], [2.077, 6.231, -4.323], [-2.077, 2.077, -4.323], [-2.077, 6.231, -4.323], [-4.154, 2.077, -2.726], [-4.154, 6.231, -2.726], [-4.154, 10.385, -2.726], [0.0, 2.077, -2.726], [0.0, 6.231, -2.726], [-4.154, 4.154, -1.363], [-4.154, 8.308, -1.363], [0.0, 0.0, -1.363], [0.0, 4.154, -1.363], [0.0, 8.308, -1.363], [-6.231, 4.154, 0.0], [2.077, 4.154, 0.0], [2.077, 8.308, 0.0], [-2.077, 4.154, 0.0], [-2.077, 8.308, 0.0], [-2.077, 10.385, 1.597], [-6.231, 6.231, 1.597], [2.077, 6.231, 1.597], [-2.077, 2.077, 1.597], [-2.077, 6.231, 1.597], [-4.154, 2.077, 3.195], [-4.154, 6.231, 3.195], [-4.154, 10.385, 3.195], [0.0, 2.077, 3.195], [0.0, 6.231, 3.195], [-4.154, 4.154, 4.557], [-4.154, 8.308, 4.557], [0.0, 0.0, 4.557], [0.0, 4.154, 4.557], [0.0, 8.308, 4.557], [-6.236, 4.084, 5.949], [2.081, 4.098, 5.928], [2.078, 8.287, 5.928], [-2.076, 4.268, 5.911], [-2.082, 8.325, 5.968], [-2.054, 2.143, 7.366], [-6.206, 6.142, 7.528], [2.035, 6.188, 7.49], [-2.109, 10.36, 7.628], [-2.097, 6.309, 7.623], [-4.019, 2.157, 9.123], [-0.047, 2.268, 9.118], [-4.244, 10.289, 9.236], [0.07, 6.14, 9.313], [-4.23, 6.132, 9.419], [3.541, 8.341, 10.286], [0.688, 8.358, 10.241], [-5.474, 3.841, 10.441], [-6.155, 8.202, 10.44], [-2.09, 4.38, 10.456], [-0.025, 2.312, 11.709], [-3.5, 9.466, 11.929], [-3.857, 6.911, 11.959], [-3.137, 11.998, 12.27], [2.106, 8.455, 12.397], [-0.463, 8.688, 12.457], [-4.415, 4.027, 12.652], [2.322, 5.967, 12.593], [-1.524, 6.443, 12.631], [-2.352, 2.611, 12.694], [-6.064, 5.956, 12.706], [0.183, 4.447, 12.994], [-0.153, 1.452, 14.669], [-1.804, 10.456, 14.597], [-5.22, 8.025, 14.694], [-4.704, 10.954, 14.681], [0.611, 7.074, 14.795], [-2.614, 4.695, 14.852], [-3.076, 1.712, 14.885], [-2.344, 7.561, 14.84], [-5.608, 5.063, 14.978], [0.236, 4.25, 15.415], [-1.106, 6.03, 16.916], [-3.486, 9.235, 16.713], [2.328, 8.379, 16.781], [-4.372, 3.392, 16.8], [-6.767, 6.644, 16.905], [2.048, 5.578, 16.855], [-0.611, 8.834, 16.776], [-7.3, 3.777, 16.746], [-1.536, 2.909, 16.904], [-3.945, 6.348, 16.843], [0.652, 7.158, 18.858], [-1.87, 10.469, 18.813], [-0.181, 1.31, 18.84], [-2.698, 4.657, 18.869], [-5.151, 7.991, 18.874], [0.235, 4.259, 18.775], [-2.281, 7.602, 18.88], [-4.735, 10.88, 18.872], [-3.126, 1.722, 18.875], [-5.586, 5.049, 18.876], [-1.005, 5.88, 20.903], [-3.513, 9.22, 20.914], [2.326, 8.376, 20.857], [-4.342, 3.412, 20.86], [-6.844, 6.769, 20.87], [1.865, 5.458, 20.908], [-0.646, 8.826, 20.878], [-7.267, 3.81, 20.869], [-1.4, 3.018, 20.85], [-3.893, 6.324, 20.9]]}, "structure_relaxed_in_r2scan": {"lattice_angstrom": [[4.154, 8.308, 0.0], [-8.308, 4.154, 0.0], [2.679, 2.649, 37.81]], "species": ["Pd", "Pd", "Pd", "Pd", "Pd", "Y", "Y", "Y", "Y", "Y", "As", "As", "As", "As", "Pd", "As", "Pd", "Pd", "Pd", "Pd", "Pd", "Ga", "In", "In", "In", "In", "In", "Y", "As", "As", "As", "As", "As", "Ga", "Ga", "Ga", "Ga", "Ga", "As", "As", "As", "As", "As", "In", "In", "In", "In", "In", "As", "As", "As", "As", "As", "Ga", "Ga", "Ga", "Ga", "Ga", "As", "As", "As", "As", "As", "In", "In", "In", "In", "In", "As", "As", "As", "As", "As", "Ga", "Ga", "Ga", "Ga", "Ga", "As", "As", "As", "As", "As", "In", "In", "In", "In", "In", "As", "As", "As", "As", "As", "Ga", "Ga", "Ga", "Y", "Y", "Pd", "Ga", "Pd", "Pd", "Pd", "As", "Pd", "As", "As", "As", "As", "Ga", "Y", "Y", "Y", "Pd", "Y", "Y", "Pd", "Pd", "Pd", "Pd", "Pd", "Pd", "Pd", "Pd", "Pd", "Pd", "Pd", "Pd", "Pd", "Pd", "Y", "Y", "Y", "Y", "Y", "Pd", "Pd", "Pd", "Pd", "Pd", "Pd", "Pd", "Pd", "Pd", "Pd", "Pd", "Pd", "Pd", "Pd", "Pd"], "cartesian_positions_angstrom": [[-4.136, 10.754, -15.141], [-1.641, 7.422, -15.035], [-4.959, 4.908, -15.013], [-2.392, 1.576, -14.904], [0.894, 4.045, -15.03], [-2.038, 4.574, -14.991], [-4.537, 7.928, -14.923], [1.295, 6.962, -14.972], [0.489, 1.12, -14.874], [-1.138, 10.274, -14.877], [-0.384, 3.345, -12.942], [-4.11, 5.657, -12.862], [-3.24, 10.362, -12.868], [-0.739, 7.386, -12.742], [-3.511, 3.277, -12.878], [1.005, 9.173, -12.524], [-6.167, 7.132, -12.528], [3.001, 7.58, -12.642], [-6.146, 4.226, -12.244], [0.808, 5.482, -12.534], [-3.094, 7.878, -12.227], [-0.014, 1.232, -11.632], [-5.274, 9.294, -11.135], [-1.973, 6.306, -10.221], [-2.138, 3.442, -10.509], [-1.999, 10.939, -10.132], [-6.023, 5.982, -10.085], [1.941, 8.224, -9.898], [-0.112, 2.051, -8.791], [0.192, 6.305, -8.693], [-3.997, 2.041, -8.71], [-4.244, 10.424, -8.755], [-4.021, 6.269, -8.501], [-4.081, 4.112, -7.251], [-4.207, 8.399, -7.274], [0.003, 0.029, -7.28], [0.012, 4.19, -7.366], [-0.067, 8.277, -7.231], [-6.209, 4.146, -5.94], [2.042, 4.16, -5.925], [2.067, 8.317, -5.911], [-2.019, 4.149, -5.916], [-2.13, 8.331, -5.906], [-2.077, 10.385, -4.323], [-6.231, 6.231, -4.323], [2.077, 6.231, -4.323], [-2.077, 2.077, -4.323], [-2.077, 6.231, -4.323], [-4.154, 2.077, -2.726], [-4.154, 6.231, -2.726], [-4.154, 10.385, -2.726], [0.0, 2.077, -2.726], [0.0, 6.231, -2.726], [-4.154, 4.154, -1.363], [-4.154, 8.308, -1.363], [0.0, 0.0, -1.363], [0.0, 4.154, -1.363], [0.0, 8.308, -1.363], [-6.231, 4.154, 0.0], [2.077, 4.154, 0.0], [2.077, 8.308, 0.0], [-2.077, 4.154, 0.0], [-2.077, 8.308, 0.0], [-2.077, 10.385, 1.597], [-6.231, 6.231, 1.597], [2.077, 6.231, 1.597], [-2.077, 2.077, 1.597], [-2.077, 6.231, 1.597], [-4.154, 2.077, 3.195], [-4.154, 6.231, 3.195], [-4.154, 10.385, 3.195], [0.0, 2.077, 3.195], [0.0, 6.231, 3.195], [-4.154, 4.154, 4.557], [-4.154, 8.308, 4.557], [0.0, 0.0, 4.557], [0.0, 4.154, 4.557], [0.0, 8.308, 4.557], [-6.238, 4.087, 5.938], [2.08, 4.108, 5.91], [2.077, 8.299, 5.912], [-2.074, 4.257, 5.9], [-2.082, 8.336, 5.955], [-2.055, 2.139, 7.405], [-6.199, 6.154, 7.526], [2.042, 6.202, 7.487], [-2.112, 10.363, 7.649], [-2.112, 6.31, 7.606], [-4.034, 2.162, 9.142], [-0.031, 2.28, 9.114], [-4.256, 10.291, 9.228], [0.051, 6.164, 9.269], [-4.229, 6.14, 9.384], [3.567, 8.345, 10.304], [0.748, 8.362, 10.259], [-5.454, 3.932, 10.421], [-6.142, 8.208, 10.442], [-2.033, 4.395, 10.447], [-0.02, 2.334, 11.703], [-3.554, 9.496, 11.97], [-3.874, 6.946, 12.007], [-3.096, 12.025, 12.284], [2.136, 8.424, 12.447], [-0.454, 8.696, 12.504], [-4.364, 4.02, 12.639], [2.279, 5.955, 12.632], [-1.529, 6.449, 12.638], [-2.335, 2.61, 12.709], [-6.061, 5.966, 12.712], [0.157, 4.465, 13.033], [-0.147, 1.431, 14.664], [-1.818, 10.454, 14.617], [-5.199, 8.007, 14.707], [-4.707, 10.954, 14.647], [0.616, 7.055, 14.817], [-2.633, 4.679, 14.868], [-3.096, 1.688, 14.856], [-2.333, 7.55, 14.806], [-5.6, 5.035, 14.951], [0.229, 4.226, 15.452], [-1.114, 6.036, 16.912], [-3.488, 9.236, 16.704], [2.329, 8.371, 16.775], [-4.374, 3.383, 16.788], [-6.748, 6.609, 16.88], [2.057, 5.58, 16.849], [-0.614, 8.83, 16.776], [-7.3, 3.768, 16.741], [-1.565, 2.87, 16.882], [-3.934, 6.345, 16.824], [0.653, 7.158, 18.846], [-1.868, 10.47, 18.795], [-0.179, 1.306, 18.819], [-2.702, 4.645, 18.849], [-5.154, 7.984, 18.845], [0.228, 4.239, 18.718], [-2.275, 7.597, 18.87], [-4.744, 10.882, 18.867], [-3.126, 1.722, 18.877], [-5.579, 5.044, 18.856], [-1.0, 5.879, 20.861], [-3.514, 9.218, 20.877], [2.309, 8.391, 20.846], [-4.334, 3.406, 20.854], [-6.846, 6.766, 20.835], [1.864, 5.455, 20.876], [-0.64, 8.83, 20.869], [-7.269, 3.807, 20.832], [-1.406, 3.008, 20.84], [-3.889, 6.316, 20.869]]}}, {"contact_face": "(110)", "contact_strains_percent": [1.5, -4.3], "area_angstrom2": 69.0, "formula": "As32Ga17In16Pd39Y15", "electron_barrier_eV": 0.04, "hole_barrier_eV": 0.47, "interface_energy_J_per_m2": 0.3, "k_mesh": [4, 2, 1], "largest_force_eV_per_angstrom": 0.076, "relaxation_settled": true, "thickest_mixed_layer_angstrom": 2.0, "contact_atoms": 54, "contact_atoms_over_3.6_angstrom_from_the_semiconductors": 30, "structure_from_the_learned_potential": {"lattice_angstrom": [[4.154, 4.154, 0.0], [-8.308, 8.308, 0.0], [2.741, 1.359, 37.565]], "species": ["Y", "Y", "Y", "Pd", "Pd", "Pd", "Pd", "Pd", "Pd", "Pd", "Pd", "Pd", "Pd", "Pd", "Y", "Y", "Y", "Ga", "Ga", "Ga", "As", "Pd", "As", "As", "As", "In", "In", "In", "In", "As", "As", "As", "As", "Ga", "Ga", "Ga", "Ga", "As", "As", "As", "As", "In", "In", "In", "In", "As", "As", "As", "As", "Ga", "Ga", "Ga", "Ga", "As", "As", "As", "As", "In", "In", "In", "In", "As", "As", "As", "As", "Ga", "Ga", "Ga", "Ga", "As", "As", "As", "As", "In", "In", "In", "In", "As", "As", "As", "As", "Ga", "Pd", "Ga", "Y", "Y", "Y", "Pd", "Pd", "Pd", "Pd", "Pd", "Pd", "Pd", "Pd", "Pd", "Pd", "Y", "Pd", "Y", "Y", "Pd", "Pd", "Pd", "Pd", "Pd", "Pd", "Y", "Y", "Y", "Pd", "Pd", "Pd", "Pd", "Pd", "Pd", "Pd", "Pd", "Pd"], "cartesian_positions_angstrom": [[1.359, 2.815, -17.311], [-1.352, 5.532, -17.304], [-4.15, 8.329, -17.256], [-6.228, 6.253, -17.266], [-3.392, 3.437, -17.2], [3.402, 4.91, -17.199], [-6.614, 8.613, -15.894], [-1.692, 8.047, -15.895], [-3.923, 5.814, -15.831], [-4.38, 10.842, -15.825], [-1.048, 3.08, -15.636], [1.06, 5.264, -15.632], [-1.513, 5.56, -14.446], [1.521, 2.785, -14.439], [0.498, 7.614, -14.124], [-0.487, 0.73, -14.114], [-2.076, 10.401, -14.085], [-3.18, 7.337, -14.024], [-5.121, 9.31, -14.024], [-0.009, 4.162, -13.148], [-1.637, 8.329, -11.946], [-4.154, 8.316, -12.034], [-6.67, 8.308, -11.943], [2.087, 4.098, -11.87], [-2.095, 4.22, -11.86], [-2.072, 10.396, -10.301], [2.08, 6.235, -10.264], [-6.262, 10.348, -10.239], [-2.042, 6.288, -10.239], [-4.148, 10.358, -8.679], [-4.154, 6.273, -8.676], [-0.016, 2.072, -8.637], [0.021, 6.245, -8.637], [0.008, 8.328, -7.296], [-4.151, 8.315, -7.276], [-0.003, -0.01, -7.294], [0.002, 4.158, -7.278], [-2.069, 8.313, -5.926], [-6.232, 8.304, -5.926], [2.083, 4.148, -5.924], [-2.078, 4.161, -5.924], [-2.077, 6.231, -4.323], [-6.231, 6.231, -4.323], [2.077, 2.077, -4.323], [2.077, 6.231, -4.323], [0.0, 6.231, -2.726], [-4.154, 6.231, -2.726], [-4.154, 10.385, -2.726], [0.0, 2.077, -2.726], [0.0, 8.308, -1.363], [-4.154, 8.308, -1.363], [0.0, 0.0, -1.363], [0.0, 4.154, -1.363], [-2.077, 8.308, 0.0], [-6.231, 8.308, 0.0], [2.077, 4.154, 0.0], [-2.077, 4.154, 0.0], [-2.077, 6.231, 1.597], [-6.231, 6.231, 1.597], [2.077, 2.077, 1.597], [2.077, 6.231, 1.597], [0.0, 6.231, 3.195], [-4.154, 6.231, 3.195], [-4.154, 10.385, 3.195], [0.0, 2.077, 3.195], [0.0, 8.308, 4.557], [-4.154, 8.308, 4.557], [0.0, 0.0, 4.557], [0.0, 4.154, 4.557], [-2.088, 8.295, 5.904], [-6.258, 8.316, 5.949], [2.098, 4.115, 5.957], [-2.061, 4.173, 5.897], [-1.998, 2.098, 7.465], [-2.182, 10.358, 7.502], [-2.074, 6.233, 7.511], [-6.207, 10.356, 7.617], [-4.224, 6.241, 9.056], [0.089, 6.25, 9.077], [-0.031, 2.441, 9.242], [-4.132, 10.046, 9.284], [-0.042, 8.336, 10.377], [-3.456, 11.696, 10.992], [3.191, 5.102, 11.077], [-0.736, 4.635, 11.24], [-3.493, 7.82, 11.269], [-6.236, 10.317, 11.303], [-5.653, 5.739, 11.54], [1.388, 6.746, 11.545], [-3.115, 5.196, 12.744], [-1.116, 7.266, 12.751], [1.638, 4.38, 12.932], [-5.822, 8.059, 12.998], [-0.329, 2.459, 13.036], [-3.847, 9.99, 13.064], [-0.767, 4.916, 14.311], [-3.438, 7.547, 14.352], [4.143, 4.142, 14.359], [2.054, 2.075, 14.408], [-1.378, 9.664, 14.426], [1.325, 6.949, 14.425], [-1.069, 7.266, 15.884], [-3.82, 10.027, 15.893], [1.694, 4.504, 15.842], [-3.134, 5.195, 15.876], [-5.9, 7.949, 15.884], [-0.383, 2.43, 15.877], [-3.489, 7.613, 17.354], [2.053, 2.072, 17.346], [-0.713, 4.842, 17.337], [-1.402, 9.685, 17.373], [4.124, 4.157, 17.32], [1.361, 6.917, 17.345], [-3.123, 5.177, 18.815], [-5.922, 7.971, 18.834], [-0.366, 2.428, 18.816], [-1.054, 7.249, 18.835], [-3.845, 10.05, 18.813], [1.701, 4.489, 18.809]]}, "structure_relaxed_in_r2scan": {"lattice_angstrom": [[4.154, 4.154, 0.0], [-8.308, 8.308, 0.0], [2.725, 1.362, 37.574]], "species": ["Y", "Y", "Y", "Pd", "Pd", "Pd", "Pd", "Pd", "Pd", "Pd", "Pd", "Pd", "Pd", "Pd", "Y", "Y", "Y", "Ga", "Ga", "Ga", "As", "Pd", "As", "As", "As", "In", "In", "In", "In", "As", "As", "As", "As", "Ga", "Ga", "Ga", "Ga", "As", "As", "As", "As", "In", "In", "In", "In", "As", "As", "As", "As", "Ga", "Ga", "Ga", "Ga", "As", "As", "As", "As", "In", "In", "In", "In", "As", "As", "As", "As", "Ga", "Ga", "Ga", "Ga", "As", "As", "As", "As", "In", "In", "In", "In", "As", "As", "As", "As", "Ga", "Pd", "Ga", "Y", "Y", "Y", "Pd", "Pd", "Pd", "Pd", "Pd", "Pd", "Pd", "Pd", "Pd", "Pd", "Y", "Pd", "Y", "Y", "Pd", "Pd", "Pd", "Pd", "Pd", "Pd", "Y", "Y", "Y", "Pd", "Pd", "Pd", "Pd", "Pd", "Pd", "Pd", "Pd", "Pd"], "cartesian_positions_angstrom": [[1.362, 2.814, -17.345], [-1.344, 5.543, -17.345], [-4.149, 8.332, -17.342], [-6.224, 6.256, -17.286], [-3.391, 3.447, -17.213], [3.411, 4.909, -17.216], [-6.625, 8.587, -15.903], [-1.67, 8.082, -15.909], [-3.91, 5.836, -15.837], [-4.38, 10.83, -15.834], [-1.052, 3.088, -15.634], [1.074, 5.26, -15.637], [-1.461, 5.589, -14.505], [1.48, 2.762, -14.488], [0.555, 7.652, -14.16], [-0.537, 0.697, -14.142], [-2.066, 10.412, -14.097], [-3.117, 7.348, -14.09], [-5.164, 9.316, -14.09], [-0.007, 4.168, -13.166], [-1.654, 8.335, -11.914], [-4.152, 8.32, -12.114], [-6.648, 8.296, -11.906], [2.082, 4.104, -11.845], [-2.089, 4.202, -11.836], [-2.082, 10.39, -10.26], [2.074, 6.231, -10.257], [-6.291, 10.351, -10.24], [-2.02, 6.277, -10.248], [-4.176, 10.35, -8.668], [-4.136, 6.271, -8.673], [-0.027, 2.066, -8.622], [0.022, 6.243, -8.624], [0.012, 8.333, -7.298], [-4.155, 8.309, -7.27], [-0.013, -0.021, -7.294], [-0.003, 4.155, -7.275], [-2.068, 8.315, -5.926], [-6.241, 8.302, -5.925], [2.075, 4.148, -5.92], [-2.078, 4.16, -5.92], [-2.077, 6.231, -4.323], [-6.231, 6.231, -4.323], [2.077, 2.077, -4.323], [2.077, 6.231, -4.323], [0.0, 6.231, -2.726], [-4.154, 6.231, -2.726], [-4.154, 10.385, -2.726], [0.0, 2.077, -2.726], [0.0, 8.308, -1.363], [-4.154, 8.308, -1.363], [0.0, 0.0, -1.363], [0.0, 4.154, -1.363], [-2.077, 8.308, 0.0], [-6.231, 8.308, 0.0], [2.077, 4.154, 0.0], [-2.077, 4.154, 0.0], [-2.077, 6.231, 1.597], [-6.231, 6.231, 1.597], [2.077, 2.077, 1.597], [2.077, 6.231, 1.597], [0.0, 6.231, 3.195], [-4.154, 6.231, 3.195], [-4.154, 10.385, 3.195], [0.0, 2.077, 3.195], [0.0, 8.308, 4.557], [-4.154, 8.308, 4.557], [0.0, 0.0, 4.557], [0.0, 4.154, 4.557], [-2.09, 8.303, 5.898], [-6.256, 8.31, 5.946], [2.102, 4.119, 5.947], [-2.058, 4.164, 5.896], [-1.979, 2.092, 7.481], [-2.174, 10.357, 7.521], [-2.069, 6.233, 7.509], [-6.233, 10.36, 7.614], [-4.211, 6.232, 9.045], [0.091, 6.24, 9.051], [-0.015, 2.447, 9.254], [-4.154, 10.0, 9.268], [-0.07, 8.318, 10.396], [-3.461, 11.69, 10.928], [3.21, 5.109, 11.123], [-0.716, 4.701, 11.274], [-3.538, 7.791, 11.302], [-6.23, 10.343, 11.331], [-5.683, 5.735, 11.51], [1.43, 6.781, 11.542], [-3.135, 5.204, 12.733], [-1.111, 7.271, 12.725], [1.623, 4.412, 12.943], [-5.854, 8.055, 12.969], [-0.329, 2.482, 13.026], [-3.858, 10.03, 13.01], [-0.79, 4.924, 14.314], [-3.454, 7.568, 14.323], [4.126, 4.158, 14.397], [2.042, 2.082, 14.382], [-1.379, 9.679, 14.405], [1.307, 6.953, 14.424], [-1.086, 7.276, 15.869], [-3.842, 10.031, 15.851], [1.682, 4.513, 15.839], [-3.141, 5.2, 15.865], [-5.91, 7.961, 15.86], [-0.391, 2.439, 15.871], [-3.504, 7.62, 17.324], [2.038, 2.077, 17.329], [-0.72, 4.857, 17.327], [-1.422, 9.694, 17.338], [4.112, 4.159, 17.318], [1.351, 6.925, 17.335], [-3.138, 5.19, 18.8], [-5.931, 7.978, 18.825], [-0.375, 2.436, 18.811], [-1.069, 7.257, 18.826], [-3.86, 10.049, 18.799], [1.686, 4.489, 18.811]]}}, {"contact_face": "(100)", "contact_strains_percent": [1.5, 1.5], "area_angstrom2": 69.0, "formula": "As32Ga16In14Pd40Y18", "electron_barrier_eV": -0.23, "hole_barrier_eV": 0.75, "interface_energy_J_per_m2": 0.49, "rough_electron_barriers_at_the_semiconductors_upper_and_lower_faces_from_the_field_in_its_middle_eV": [-0.3, -0.16], "k_mesh": [4, 4, 1], "largest_force_eV_per_angstrom": 0.064, "relaxation_settled": true, "thickest_mixed_layer_angstrom": 0.9, "contact_atoms": 58, "contact_atoms_over_3.6_angstrom_from_the_semiconductors": 40, "structure_from_the_learned_potential": {"lattice_angstrom": [[8.308, 0.0, 0.0], [0.0, 8.308, 0.0], [-4.156, -2.354, 37.554]], "species": ["Pd", "Pd", "Pd", "Pd", "Pd", "Pd", "Pd", "Pd", "Pd", "Pd", "Pd", "Pd", "Y", "Y", "Y", "Y", "As", "As", "As", "As", "Y", "Y", "In", "In", "Ga", "Ga", "Ga", "Ga", "As", "As", "As", "As", "In", "In", "In", "In", "As", "As", "As", "As", "Ga", "Ga", "Ga", "Ga", "As", "As", "As", "As", "In", "In", "In", "In", "As", "As", "As", "As", "Ga", "Ga", "Ga", "Ga", "As", "As", "As", "As", "In", "In", "In", "In", "As", "As", "As", "As", "Ga", "Ga", "Ga", "Ga", "As", "As", "As", "As", "Pd", "Pd", "Pd", "Pd", "Y", "Y", "Y", "Y", "Pd", "Pd", "Pd", "Pd", "Pd", "Pd", "Pd", "Pd", "Y", "Pd", "Y", "Pd", "Y", "Pd", "Y", "Pd", "Pd", "Pd", "Pd", "Pd", "Pd", "Pd", "Pd", "Pd", "Y", "Pd", "Y", "Pd", "Y", "Pd", "Y", "Pd"], "cartesian_positions_angstrom": [[4.156, 8.561, -13.632], [8.31, 4.407, -13.632], [6.234, 2.339, -13.605], [2.08, 6.494, -13.605], [4.162, 4.408, -13.632], [8.316, 8.562, -13.632], [6.234, 6.476, -13.637], [2.079, 2.322, -13.637], [6.232, 8.597, -11.563], [2.078, 4.443, -11.563], [6.233, 4.334, -11.477], [2.079, 8.489, -11.477], [4.212, 6.479, -11.696], [8.366, 2.325, -11.696], [8.255, 6.479, -11.699], [4.101, 2.325, -11.699], [4.103, 4.431, -9.646], [8.257, 8.585, -9.646], [4.196, 8.585, -9.646], [0.042, 4.431, -9.646], [2.076, 6.695, -8.656], [6.23, 2.541, -8.656], [2.082, 2.596, -8.629], [6.236, 6.75, -8.629], [0.046, 1.084, -7.081], [8.257, 5.233, -7.082], [4.102, 1.079, -7.082], [4.2, 5.238, -7.081], [6.223, 8.326, -6.006], [6.227, 4.12, -6.055], [2.073, -0.034, -6.055], [2.069, 4.171, -6.006], [6.231, 6.231, -4.323], [6.231, 2.077, -4.323], [2.077, 6.231, -4.323], [2.077, 2.077, -4.323], [0.0, 6.231, -2.726], [8.308, 2.077, -2.726], [4.154, 6.231, -2.726], [4.154, 2.077, -2.726], [0.0, 0.0, -1.363], [8.308, 4.154, -1.363], [4.154, 0.0, -1.363], [4.154, 4.154, -1.363], [6.231, 8.308, 0.0], [6.231, 4.154, 0.0], [2.077, 0.0, 0.0], [2.077, 4.154, 0.0], [6.231, 6.231, 1.597], [6.231, 2.077, 1.597], [2.077, 6.231, 1.597], [2.077, 2.077, 1.597], [0.0, 6.231, 3.195], [8.308, 2.077, 3.195], [4.154, 6.231, 3.195], [4.154, 2.077, 3.195], [0.0, 0.0, 4.557], [8.308, 4.154, 4.557], [4.154, 0.0, 4.557], [4.154, 4.154, 4.557], [6.232, 8.304, 5.932], [6.232, 4.148, 5.932], [2.077, -0.005, 5.932], [2.077, 4.149, 5.932], [6.228, 6.226, 7.514], [2.074, 6.226, 7.514], [6.227, 2.072, 7.515], [2.074, 2.072, 7.514], [-0.002, 2.065, 9.131], [8.306, 6.22, 9.131], [4.152, 6.22, 9.131], [4.152, 2.065, 9.131], [-0.004, 8.296, 10.465], [4.15, 8.296, 10.465], [4.15, 4.141, 10.465], [8.304, 4.142, 10.465], [6.228, 8.295, 11.945], [2.074, 4.14, 11.945], [6.228, 4.14, 11.944], [2.074, 8.295, 11.944], [2.073, 2.061, 13.712], [6.226, 2.06, 13.712], [6.227, 6.215, 13.712], [2.072, 6.214, 13.712], [4.149, 8.289, 13.88], [8.303, 4.135, 13.88], [4.151, 4.136, 13.881], [8.305, 8.29, 13.881], [6.228, 4.134, 15.808], [2.074, 8.289, 15.808], [2.074, 4.134, 15.806], [6.228, 8.288, 15.806], [4.153, 6.213, 15.814], [4.152, 2.058, 15.814], [-0.001, 2.059, 15.814], [-0.002, 6.213, 15.814], [4.149, 4.133, 17.865], [6.229, 6.212, 17.834], [4.156, 8.288, 17.865], [6.229, 2.058, 17.832], [0.001, 4.134, 17.865], [2.075, 6.212, 17.832], [-0.005, 8.287, 17.865], [2.075, 2.057, 17.834], [4.153, 6.211, 19.866], [6.23, 4.133, 19.862], [4.155, 2.057, 19.868], [6.23, 8.288, 19.871], [0.001, 6.211, 19.868], [2.076, 4.134, 19.871], [-0.001, 2.057, 19.866], [2.076, 8.287, 19.862], [4.166, 4.133, 21.866], [6.232, 6.213, 21.9], [4.141, 8.285, 21.866], [6.232, 2.055, 21.907], [-0.013, 4.131, 21.866], [2.077, 6.209, 21.907], [0.012, 8.287, 21.866], [2.077, 2.059, 21.9]]}, "structure_relaxed_in_r2scan": {"lattice_angstrom": [[8.308, 0.0, 0.0], [0.0, 8.308, 0.0], [-4.159, -2.333, 37.502]], "species": ["Pd", "Pd", "Pd", "Pd", "Pd", "Pd", "Pd", "Pd", "Pd", "Pd", "Pd", "Pd", "Y", "Y", "Y", "Y", "As", "As", "As", "As", "Y", "Y", "In", "In", "Ga", "Ga", "Ga", "Ga", "As", "As", "As", "As", "In", "In", "In", "In", "As", "As", "As", "As", "Ga", "Ga", "Ga", "Ga", "As", "As", "As", "As", "In", "In", "In", "In", "As", "As", "As", "As", "Ga", "Ga", "Ga", "Ga", "As", "As", "As", "As", "In", "In", "In", "In", "As", "As", "As", "As", "Ga", "Ga", "Ga", "Ga", "As", "As", "As", "As", "Pd", "Pd", "Pd", "Pd", "Y", "Y", "Y", "Y", "Pd", "Pd", "Pd", "Pd", "Pd", "Pd", "Pd", "Pd", "Y", "Pd", "Y", "Pd", "Y", "Pd", "Y", "Pd", "Pd", "Pd", "Pd", "Pd", "Pd", "Pd", "Pd", "Pd", "Y", "Pd", "Y", "Pd", "Y", "Pd", "Y", "Pd"], "cartesian_positions_angstrom": [[4.154, 8.54, -13.623], [8.308, 4.386, -13.623], [6.234, 2.321, -13.596], [2.08, 6.475, -13.596], [4.161, 4.386, -13.623], [8.315, 8.541, -13.623], [6.234, 6.461, -13.619], [2.08, 2.307, -13.619], [6.235, 8.587, -11.546], [2.081, 4.433, -11.546], [6.234, 4.319, -11.482], [2.08, 8.473, -11.482], [4.205, 6.451, -11.717], [8.359, 2.297, -11.717], [8.264, 6.451, -11.717], [4.11, 2.297, -11.717], [4.126, 4.382, -9.658], [8.28, 8.537, -9.658], [4.184, 8.537, -9.657], [0.03, 4.383, -9.657], [2.078, 6.582, -8.761], [6.232, 2.428, -8.761], [2.081, 2.596, -8.678], [6.235, 6.75, -8.678], [0.08, 1.068, -7.102], [8.228, 5.219, -7.101], [4.074, 1.065, -7.101], [4.234, 5.222, -7.102], [6.232, 8.352, -5.973], [6.23, 4.112, -6.038], [2.076, -0.042, -6.038], [2.078, 4.198, -5.973], [6.231, 6.231, -4.323], [6.231, 2.077, -4.323], [2.077, 6.231, -4.323], [2.077, 2.077, -4.323], [0.0, 6.231, -2.726], [8.308, 2.077, -2.726], [4.154, 6.231, -2.726], [4.154, 2.077, -2.726], [0.0, 0.0, -1.363], [8.308, 4.154, -1.363], [4.154, 0.0, -1.363], [4.154, 4.154, -1.363], [6.231, 8.308, 0.0], [6.231, 4.154, 0.0], [2.077, 0.0, 0.0], [2.077, 4.154, 0.0], [6.231, 6.231, 1.597], [6.231, 2.077, 1.597], [2.077, 6.231, 1.597], [2.077, 2.077, 1.597], [0.0, 6.231, 3.195], [8.308, 2.077, 3.195], [4.154, 6.231, 3.195], [4.154, 2.077, 3.195], [0.0, 0.0, 4.557], [8.308, 4.154, 4.557], [4.154, 0.0, 4.557], [4.154, 4.154, 4.557], [6.231, 8.305, 5.929], [6.231, 4.151, 5.929], [2.077, -0.003, 5.929], [2.077, 4.151, 5.929], [6.229, 6.227, 7.535], [2.075, 6.227, 7.536], [6.229, 2.073, 7.536], [2.075, 2.073, 7.535], [-0.002, 2.07, 9.141], [8.306, 6.224, 9.141], [4.153, 6.224, 9.141], [4.152, 2.07, 9.141], [-0.002, 8.301, 10.499], [4.152, 8.301, 10.499], [4.152, 4.147, 10.499], [8.306, 4.147, 10.499], [6.229, 8.3, 11.932], [2.075, 4.146, 11.932], [6.229, 4.145, 11.932], [2.075, 8.299, 11.932], [2.075, 2.059, 13.711], [6.229, 2.059, 13.712], [6.229, 6.213, 13.711], [2.075, 6.213, 13.712], [4.152, 8.288, 13.916], [8.306, 4.134, 13.916], [4.152, 4.134, 13.917], [8.307, 8.288, 13.917], [6.229, 4.135, 15.808], [2.075, 8.289, 15.808], [2.075, 4.134, 15.807], [6.229, 8.288, 15.807], [4.152, 6.212, 15.812], [4.152, 2.057, 15.812], [-0.002, 2.058, 15.812], [-0.002, 6.212, 15.812], [4.151, 4.134, 17.887], [6.23, 6.211, 17.808], [4.154, 8.288, 17.887], [6.23, 2.056, 17.807], [0.0, 4.134, 17.887], [2.076, 6.21, 17.807], [-0.003, 8.288, 17.887], [2.076, 2.057, 17.808], [4.152, 6.211, 19.854], [6.23, 4.134, 19.845], [4.153, 2.057, 19.854], [6.23, 8.289, 19.853], [-0.001, 6.211, 19.854], [2.076, 4.134, 19.853], [-0.002, 2.057, 19.854], [2.076, 8.288, 19.845], [4.16, 4.133, 21.817], [6.23, 6.21, 21.89], [4.146, 8.287, 21.817], [6.23, 2.057, 21.897], [-0.008, 4.133, 21.817], [2.076, 6.211, 21.897], [0.006, 8.287, 21.817], [2.076, 2.056, 21.89]]}}], "notes_on_the_results": {"notes": ["in cell 1 the two interfaces together are rich in the semiconductor's anions, as the search could choose among a face's endings and add atoms; a real contact with fewer to draw on could have another barrier", "at electron barriers under 0.17 eV the Fermi level is inside r²SCAN's own conduction band, whose electrons may hold the barrier up", "in 2 of its 3 cells the two crystals have mixed, so the interface isn't abrupt: the barrier there is that of the mixed layer found, and not of the contact's own crystal and face, and the interface energy includes the heat of that reaction, as far as this thin cell and short search let it go", "the search could add or remove atoms at the chemical potentials given, as if from a reservoir, and the interface energy includes what that gained; had the two crystals been their only source, with pure elements left over or the alloy's proportions shifted, the same cells would give 1.08 J/m², or less if those elements reacted in turn", "along (001) this ordered alloy is a stack of pure planes, and the search tried only three of each face's four endings, so which parent compound's layer meets the contact, and a surplus of up to a plane, may come from that limit or from only a slight preference", "the calculated gap is 0.2 to 0.4 eV narrower than the measured one"]}, "run_times": ["structure search with the learned potential PET-MAD, 3 runs (119 to 150 atoms): 470 to 692 s each on 16 vCPUs (AMD EPYC, Intel Xeon).", "r²SCAN relaxation in our DFT code, 3 runs (119 to 150 atoms): 139 to 266 s each on 16 vCPUs (AMD EPYC, Intel Xeon).", "r²SCAN single point in our DFT code (150 atoms): 1,303 s on 60 vCPUs (AMD EPYC).", "r²SCAN single point in our DFT code, 2 runs (119 to 120 atoms): 100 to 181 s each on 16 vCPUs (AMD EPYC)."]}